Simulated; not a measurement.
{"formula": "Ac4NiAl3O12", "space_group": "I4/mmm", "property": "effective masses", "method": {"name": "r²SCAN+U without spin–orbit coupling or phonons, as the bare bands' conductivity masses, averaged over each edge's carriers at 300 K", "program": "The DFT code and BoltzTraP2 26.3.1", "known_error": "We have no test on magnets or on bands as narrow as its electrons', whose masses depend strongly on the functional and the U, and whose real carriers often hop as small polarons."}, "notes": ["A carrier's mass is the harmonic mean over directions.", "The distance to the next band is the least at one k-point, among the states within 0.1 eV of the edge.", "The moments are held in their order, which a real crystal may have lost at 300 K. Another order, even of nearly the same energy, can halve or double a heavy mass.", "Values are capped at 50 mₑ. A heavier mass is only rough, and the interpolation's noise can make it far too light.", "The calculated cell is nearly 8 copies of a smaller one. That folds the bands, so the next band can be the same one, brought from another wavevector.", "These masses can depend strongly on the U, and with the same U two codes differed by a quarter in one of our tests. Real carriers in such a crystal may hop as small polarons, which are left out.", "The remaining notes are on the crystal's structure and ground state.", "In our tests on oxides, the gap in r²SCAN with a U missed measured ones by 0.5 eV on average, and was about as often too wide as too narrow.", "r²SCAN+U can choose the wrong magnetic order, or give one to a crystal that really has none.", "With a U, an order of the d orbitals can distort a crystal far more than it really does."], "caution": "Some of these results are doubtful; see the notes after them.", "values": {"electron_mass_mₑ": 6.3, "electron_masses_by_direction_mₑ": {"in the ab plane": 4.4, "along c": "over 50"}, "electron_density_of_states_mass_mₑ": 8.8, "effective_density_of_conduction_states_at_300_K_per_cm3": 6.6e+20, "distance_to_the_next_conduction_band_of_its_spin_eV": 1.84, "hole_mass_mₑ": 2.4, "hole_masses_by_direction_mₑ": {"in the ab plane": 5.3, "along c": 1.2}, "hole_density_of_states_mass_mₑ": 3.7, "effective_density_of_valence_states_at_300_K_per_cm3": 1.8e+20, "distance_to_the_next_valence_band_of_its_spin_eV": 0.37}, "structure": {"cell": {"a": 7.701, "c": 7.851}, "sites": [["Ni", "2a", 0, 0, 0], ["Al", "2b", 0, 0, 0.5], ["Al", "4c", 0, 0.5, 0], ["Ac", "8f", 0.25, 0.25, 0.25], ["O", "4d", 0, 0.5, 0.25], ["O", "4e", 0, 0, 0.2638], ["O", "8i", 0.2498, 0, 0], ["O", "8j", 0.2457, 0.5, 0]], "relaxed_in": "r²SCAN+U (U = 2.4 eV on Ni)", "starting_structure": "a calculated one from the Alexandria database"}, "ground_state": {"method": "r²SCAN+U", "program": "dft", "energy_above_hull_meV_per_atom": 24, "magnetic_order": "antiferromagnetic", "kind_of_order_is_decided_in_this_method": false}, "notes_on_the_results": {"notes": ["Electrons: 4.40 mₑ in the ab plane and 57 along c, with a harmonic mean of 6.35. Their density-of-states mass, with all bands and valleys, is 8.85 mₑ. At the edge's own wavevector, the next band of its spin lies 1.90 eV higher. Among the states within 0.1 eV of the edge, that vertical distance falls to about 1.84 eV.", "The gap of these bands, 0.61 eV, is well under HSE06's, 2.05, but HSE06 can overstate the gaps of such compounds, so either may be the nearer.", "The remaining notes are on the crystal's structure and ground state.", "The crystal's relaxation began in space group Im-3m with 20 atoms in the primitive cell, and didn't keep that symmetry.", "The magnetic order is undecided, since the lowest states are too close to rank with confidence."]}, "run_times": {"this_property": ["r²SCAN+U single point with band energies, 7 runs (40 atoms, 5×5×5 k-mesh, spin-polarised): from 61 s (bands at 20 k-points) to 6.5 min (bands at 116 k-points) on 16 vCPUs (Intel Xeon), summing to 28 min.", "BoltzTraP2, band interpolation and Boltzmann transport (40 atoms, 22 bands, 208 irreducible k-points): 6 s on 4 vCPUs (AMD EPYC).", "Together these used 7.5 vCPU-hours."]}}